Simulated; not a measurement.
{"formula": "Lu3CdN", "space_group": "Pm-3m", "property": "optical response and colour of a metal", "method": {"name": "r²SCAN", "program": "dft", "known_error": "In our tests on 21 metals, its reflectance near 633 nm missed the measured one by 4 percentage points in the median, but by 19 to 28 in copper, TiN and AuAl₂, and in an earlier test by 38 in VN."}, "notes": ["The spectrum is that of independent particles, without local fields or spin–orbit coupling. The free electrons' damping isn't calculated, but taken as 0.1 eV. The transitions between bands are smeared by 0.1 eV, and their lifetimes, which would smooth peaks and dips, are left out.", "A reflectance is a flat surface's at normal incidence, and the colour is that of its mirror reflection in daylight. They and ε are means over polarisations. The film is free-standing and has that mean ε, and the sunlight is AM1.5G. The sphere is far smaller than the wavelength, and a value for a range is a mean over photon energy. The dip is the lowest clear local minimum from 390 to 750 nm, and its place is only rough."], "caution": "Some of these results are doubtful; see the notes after them.", "values": {"unscreened_plasma_energy_of_free_electrons_eV": null, "lowest_plasmon_eV": null, "interband_onset_eV": null, "reflectance_percent": {"450 nm": 48, "550 nm": 47, "633 nm": 42, "650 nm": 42}, "permittivity_at_633_nm": {"ε1": 12, "ε2": 13}, "dip_in_reflectance": {"wavelength_nm": 400, "reflectance_percent": 43}, "interband_ε2": {"0.5 eV": 24, "0.75 eV": 17, "1 eV": 14, "1.25 eV": 12, "1.5 eV": 13, "2 eV": 14, "3 eV": 12, "5 eV": 4.9}, "colour_CIELAB": {"L*": 74, "a*": -5, "b*": -2, "C*": 5}, "sunlight_absorbed_by_an_opaque_piece_percent": 55, "daylight_through_a_10_nm_film_percent": 24, "absorption_of_a_small_sphere_in_water_um2_per_um3": {"400 to 700 nm": 13, "700 to 1350 nm": 4.4}, "mean_interband_ε2_from_800_to_2500_nm": 15}, "structure": {"cell": {"a": 4.67}, "sites": [["Lu", "3c", 0, 0.5, 0.5], ["Cd", "1a", 0, 0, 0], ["N", "1b", 0.5, 0.5, 0.5]], "relaxed_in": "r²SCAN", "starting_structure": "a calculated one, made by putting other elements into a structure from the Materials Project or the Crystallography Open Database and relaxing it with the learned potential PET-OMat"}, "ground_state": {"method": "r²SCAN", "program": "dft", "energy_above_hull_meV_per_atom": 0, "magnetic_order": "none"}, "notes_on_the_results": {"notes": ["In this method it is a semimetal, whose few free carriers depend on how the Fermi level is smeared. Their plasma energy comes out about 0.5 eV, which is too rough to count as a value, and the plasmon gets none either.", "Up to 8 eV, the mean ε₂ of the transitions between bands has local peaks of 21 at 2.4 eV, 8.8 at 4.6 eV and 5.7 at 6.0 eV. It is already over 1 at 0.3 eV, the lowest energy that is looked at, so no onset is given.", "Between 0.5 and 5 eV, a small sphere of it in water absorbs with its most prominent peak at 4.03 eV, where its cross-section for each volume is 68 μm² per μm³ and ε is −1.5 + 5.6i. The sphere's plasmon needs ε₁ near −3.5 and a small ε₂.", "The remaining notes are on the crystal's structure and ground state.", "The ground state's bands, in r²SCAN, touch or overlap only slightly, and that functional can close a real gap."]}, "run_times": {"this_property": ["r²SCAN single point with independent-particle optics (5 atoms, 9×9×9 k-mesh, 95 bands, k·p interpolation between the k-points): 76 s on 4 vCPUs (Intel Xeon)."]}}